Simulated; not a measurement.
{"formula": "NbPt12Zn3", "space_group": "P4/mmm", "property": "electric field gradients and quadrupole couplings", "method": {"name": "r²SCAN", "program": "dft", "known_error": "These runs use's own PAW data, which differ from the ground state's."}, "notes": ["The gradients are for atoms at rest. Vzz is the tensor's principal value of largest size. A coupling is the size of eQVzz/h, for the isotope's tabulated quadrupole moment Q (Stone, IAEA, INDC(NDS)-0833, 2021). A site's number counts its element's sites in the structure's order.", "Spin–orbit coupling is left out, which can move the gradients at and beside Pt. In our tests it moved some heavy elements' by next to nothing, and Bi's in Bi₂Se₃ by over half."], "caution": "Some of these results are doubtful; see the notes after them.", "values": {"sites": {"Nb": {"Vzz_1e21_V_per_m2": -0.09, "asymmetry": 0.0, "isotope": "93Nb", "quadrupole_coupling_size_MHz": 0.687, "highest_NQR_line_MHz": 0.114}, "Pt1": {"Vzz_1e21_V_per_m2": -8.75, "asymmetry": 0.0, "Vzz_axis": "along c"}, "Pt2": {"Vzz_1e21_V_per_m2": -7.52, "asymmetry": 0.0, "Vzz_axis": "along c"}, "Pt3": {"Vzz_1e21_V_per_m2": -5.93, "asymmetry": 0.0, "Vzz_axis": "along c"}, "Pt4": {"Vzz_1e21_V_per_m2": -7.87, "asymmetry": 0.03, "Vzz_axis": "at right angles to c"}, "Pt5": {"Vzz_1e21_V_per_m2": -7.31, "asymmetry": 0.29, "Vzz_axis": "at right angles to c"}, "Zn1": {"Vzz_1e21_V_per_m2": -0.17, "asymmetry": 0.0, "isotope": "67Zn", "quadrupole_coupling_size_MHz": 0.49, "highest_NQR_line_MHz": 0.147}, "Zn2": {"Vzz_1e21_V_per_m2": 0.49, "asymmetry": 0.0, "isotope": "67Zn", "quadrupole_coupling_size_MHz": 1.45, "highest_NQR_line_MHz": 0.435}}}, "structure": {"cell": {"a": 3.922, "c": 15.591}, "sites": [["Nb", "1a", 0, 0, 0], ["Pt", "1c", 0.5, 0.5, 0], ["Pt", "1d", 0.5, 0.5, 0.5], ["Pt", "2h", 0.5, 0.5, 0.251], ["Pt", "4i", 0, 0.5, 0.1253], ["Pt", "4i", 0, 0.5, 0.3761], ["Zn", "1b", 0, 0, 0.5], ["Zn", "2g", 0, 0, 0.2556]], "relaxed_in": "r²SCAN", "starting_structure": "a guess, made by putting other elements into another crystal's structure, and relaxing or resizing it with learned potentials"}, "ground_state": {"method": "r²SCAN", "program": "dft", "energy_above_hull_meV_per_atom": 2, "magnetic_order": "none"}, "notes_on_the_results": {"notes": ["By Löwdin's projections in the DFT code, Pt1's d orbitals hold 8.92 electrons, and dxy + dx²−y² − (dxz + dyz)/2 − dz² is −0.05, with z along the axis of Vzz; Pt2's d orbitals hold 9.03 electrons, and dxy + dx²−y² − (dxz + dyz)/2 − dz² is +0.14, with z along the axis of Vzz; Pt4's d orbitals hold 8.97 electrons, and dxy + dx²−y² − (dxz + dyz)/2 − dz² is +0.03, with z along the axis of Vzz. These counts move charge from anions to cations, so they compare only between sites with like neighbours, and to about 0.03 electron. A positive imbalance makes Vzz more positive, but uneven p orbitals, which aren't counted, often outweigh it.", "The gradient at Pt1, Pt2, Pt3, Pt4 and Pt5 is what is left of large parts that cancel.", "At Nb, Zn1 and Zn2, a coarser mesh of k-points may change the gradient by up to a quarter, or by 0.04 × 10²¹ V/m² where it is small.", "We haven't compared a gradient at Pt1, Pt2, Pt3, Pt4 and Pt5 with measurement, so the known error doesn't cover it."]}, "run_times": {"this_property": ["r²SCAN single point with electric field gradients (16 atoms, 768 k-points): 3.2 min on 4 vCPUs (Intel Xeon).", "r²SCAN single point with electric field gradients on a coarser k-mesh as a check (16 atoms, 392 k-points): 71 s on 4 vCPUs (Intel Xeon).", "r²SCAN single point (16 atoms, 864 k-points): 23 s on 16 vCPUs (AMD EPYC).", "Together these used 24 vCPU-minutes."]}}